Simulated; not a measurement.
{"formula": "CuZn2InS4", "space_group": "I-42m", "property": "point defect", "of": {"defect": "Li on Zn's site"}, "method": {"name": "r²SCAN supercell at one k-point, searched from several starting structures in PBEsol, corrected for its size, and set against HSE06's band edges", "program": "VASP 6.6.1, with our DFT code for the band edges and the permittivity, and pydefect 0.10.1 for the correction", "known_error": "Twenty-four acceptors' levels were 0.26 eV from measured ones on average, and mostly too deep, and localised holes were up to 0.8 eV too deep; formation energies were 0.5 eV off for Schottky and Frenkel pairs, nearly all in halides, and a like calculation of neutral oxygen vacancies was 0.8 eV off."}, "notes": ["Charges from +1 to −1 were calculated, in a supercell of 48 atoms whose images lie 10.2 Å apart. There, at one mean-value k-point, away from Γ, VASP relaxed eight defect structures with PBEsol, and then, with r²SCAN, the best at each charge that the defect held. A relaxation stops, often at its first step in the second functional, once it is predicted to gain under 4 meV more in the first or 8 meV in the second, and that gain is counted. One that runs out of steps may have up to 50 meV left. The size correction (after Kumagai and Oba) uses a static permittivity of 9.5 to 9.8 by axis.", "Only the nearest neighbours are listed, so longer bonds may be left out.", "The remaining notes are on the crystal's structure and ground state.", "r²SCAN puts Cu's and Ag's filled d levels too high, so such a compound's gap is typically 0.6 to 1.1 eV too narrow, and can close."], "caution": "Some of these results are doubtful; see the notes after them.", "values": {"host_band_gap_eV": 2.04, "stable_charges": [0, -1], "further_charges_may_be_stable": true, "transition_levels": [{"charges": "0/-1", "above_valence_band_eV": 0.4, "below_conduction_band_eV": 1.65, "kind": "hole localised at the defect"}], "formation_energy_with_fermi_level_at_valence_band_top_eV": {"0": 0.77, "-1": 1.17}, "formation_energy_with_fermi_level_in_mid_gap_eV": 0.14, "growth_for_these_energies": {"favours_the_defect": "most", "chemical_potentials_from_elements_at_0_K_eV": {"Li": -2.62, "Zn": -1.96}, "in_equilibrium_with": ["solid ZnS from the Materials Project", "solid CuInS₂ from the Materials Project", "solid Cu₂InS₃ from Alexandria", "solid LiInS₂ from the Materials Project"]}, "unpaired_electrons": {"0": 1, "-1": 0}}, "structure": {"cell": {"a": 5.454, "c": 10.958}, "sites": [["Cu", "2a", 0, 0, 0], ["Zn", "4d", 0, 0.5, 0.25], ["In", "2b", 0, 0, 0.5], ["S", "8i", 0.2362, 0.2362, 0.1286]], "relaxed_in": "r²SCAN", "starting_structure": "a calculated one from the Materials Project"}, "ground_state": {"method": "r²SCAN", "program": "our DFT code", "energy_above_hull_meV_per_atom": 5, "magnetic_order": "none"}, "notes_on_the_results": {"notes": ["Aligned by the mean electrostatic potential, HSE06's valence-band top lies 0.67 eV below r²SCAN's, and its conduction-band bottom 0.16 eV above r²SCAN's, whose gap is 1.21 eV with the supercell's settings. Unless it is said below, a deep level stays put while those edges move, so its depth changes by that edge's shift.", "At the level (0/−1) the hole is localised on and around one Cu (one with 4 S neighbours). Its energy is taken from the orbital that it empties, in the distorted cell with that orbital filled, since r²SCAN would spread it out, and moves with the valence-band top from r²SCAN to HSE06. In our tests holes that spread this far over their neighbours came out 0.2 to 0.3 eV too deep in a cell of the usual size. It isn't known whether the defect can turn positive, since no starting structure put a second hole into the first one's distortion.", "At a charge of −1, it has 4 S at 2.39 Å, where Zn had 4 S at 2.34 Å. At a charge of 0 the defect has the localised hole. 31% of its orbital is on one Cu, with 27% on another Cu, 6.7 Å away. The first Cu's 4 bonds to S, of 2.28 to 2.31 Å, change by between −0.01 and +0.04 Å.", "These energies put the crystal 5 meV per atom above its competing phases of other formulas, which is within the functional's error, so it is taken as level with them, which narrows the chemical potentials' range or fixes them.", "The following capture's numbers are only for information, and aren't settled, since the carrier is loosely trapped, and in GaN such a one's emission came out 0.8 eV too low. At a charge of 0 the defect can capture an electron from the conduction-band bottom, which frees 1.65 eV. The atoms then move, by 0.9 amu^½ Å in mass-weighted distance, and give 0.11 eV to phonons, so the emission peaks at 1.54 eV. Of that relaxation, 0.08 eV is the correction for the cell's size, mostly for the ions' polarisation beyond it. The motion and its forces are only those within the cell. They relax too little within the cell for the phonons' energy to be told from noise, but by a classical estimate the band is 0.18 eV wide at half its height at 300 K. As it came, that energy is 29 meV, for a Huang–Rhys factor of 3.8, which is only for information. The two states' parabolas cross 5.4 eV up, which is the classical barrier to capture without light. Any error in HSE06's gap passes into these energies.", "With the Fermi level less than 0.88 eV below the conduction-band bottom its energy is below zero, so it would form until it had pushed the Fermi level back."]}, "run_times": {"this_property": ["Our DFT code, r²SCAN single point (8 atoms, 75 k-points): 5 s on 4 vCPUs (Intel Xeon 6975P-C).", "Our DFT code, HSE06 single point (8 atoms, 5×5×5 k-mesh): 33 s on 16 vCPUs (AMD EPYC).", "Our DFT code, r²SCAN single point with band energies (8 atoms, 147 k-points, bands at 4 k-points): 5 s on 4 vCPUs (Intel Xeon 6975P-C).", "Our DFT code, r²SCAN DFPT Γ-point phonons, permittivity and Born charges with their ground state (8 atoms, 147 k-points, further k-points of its own for the field's response): 79 s on 4 vCPUs (Intel Xeon 6975P-C).", "pydefect, finite-size charge corrections, 10 runs: 2 s each on 4 vCPUs (Intel Xeon), summing to 20 s.", "Its runs, timed or not, include those on the perfect crystal, and any on an element, but not those behind its hull of competing phases."]}}